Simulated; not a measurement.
{"material": "ZnO, as a (0001) film at -2% biaxial strain", "wanted": "its permittivity, stiffness and piezoelectric constants", "series": ["Wurtzites, in a cell of 48 formula units, as a film at -2% strain: the host changes", "ZnO, in a cell of 48 formula units, as a film: the strain changes"], "method": "Plane-wave PAW DFT in our DFT code, at 0 K, in a neutral periodic cell of 48 formula units, Zn48O48, with a smooth cutoff centred at 570 eV (510 in HSE06). Structures were searched with the learned potential PET-MAD, and relaxed on the forces of r²SCAN+rVV10. The film is a bulk cell with no surfaces, whose plane is held at this strain from the same composition's stress-free wurtzite phase (positive is tensile). Its height is free. Values in r²SCAN, PBEsol and LDA are each relaxed again in that functional, on its own lattice. Gaps are between the last filled and the first empty level on four k-points that include Γ, after a search for lower electronic states, and HSE06's are on the r²SCAN+rVV10 structures. Optical permittivities and Born charges are by perturbation theory, on k-points that our DFT code refines. The ions' harmonic response, the stiffness and the Berry phases are by finite differences on a shifted 2×2×2 k-mesh.", "definitions": "Permittivities are relative and at fixed strain, stiffnesses are at fixed field, and piezoelectric constants are the proper ones. All are those of one domain, with no part from moving walls, hopping defects or a change of phase. Axis 3 is c, from a cation to the anion that it bonds along c, and the tensors are averaged about it. d33f = e33/C33 and e31f = e31 − e33·C13/C33 are a clamped film's, kt² = e33²/(e33² + ε₀·ε33·C33), and the sound speed is the longitudinal one at open circuit. Stiffnesses are the slopes of the stress in the strained state, and C13 is that of σ3. The effective polar frequency is that at which one vibration with all the Born charges' strength would give the ions' part of the permittivity. The shifts are means along axis 3, for a field or a strain along it, and linearity is tested only there. Coordinations are Hoppe's effective ones.", "known_errors": ["Mean errors of r²SCAN+rVV10 against measurements at room temperature, with marks that were set beforehand: undoped wurtzites' stiffness, 5% on 15 values (mark 10%); undoped wurtzites' piezoelectric constants, 17% on 6 values (mark 20%); undoped wurtzites' static permittivity, 8% on 5 values (mark 15%); d33 in wurtzite alloys other than AlScN, 57% on 4 values (mark 30%), which misses; their gain in d33, 37% on 6 changes with doping (mark 50%); wurtzites' optical permittivity, 12% on 11 values (mark 10%) and 37% on 5 changes with doping (mark 50%), which misses.", "For ZnO and its alloys alone, the sizes were off by these amounts: static permittivity +12 to +18% (2 values); constants e +9 to +43% (3 values); constants d +71 to +122% (2 values); stiffness −19 to +14% (5 values); optical permittivity +13 to +20% (7 values).", "Most alloys' measured values are films' or resonators', and laboratories differ by up to about half, so that error may not all be the method's. Strained films, GaN's piezoelectric constants and hosts other than AlN, GaN and ZnO weren't checked against measurements.", "Against denser k-meshes, in three alloys, the semilocal permittivities, stiffnesses and e33 moved by 0.2% at most, and the shears' e by under 2%.", "In 8 polar cells VASP, along our DFT code's patterns of shifts, differed on average by 12.6% in the ions' part of ε33, 1.2% in e33 and 0.3% in C33.", "In 12 nitride alloys, the standard deviation between two or three quasi-random arrangements was 0 to 8% in e33, 1 to 12% in d33f and 0 to 5% in ε33."], "phases": {"wurtzite": {"static_permittivity_33": {"r²SCAN+rVV10": 9.11, "r²SCAN": 9.23, "PBEsol": 10.45, "LDA": 9.73}, "static_permittivity_11": {"r²SCAN+rVV10": 8.47, "r²SCAN": 8.51, "PBEsol": 9.74, "LDA": 9.14}, "optical_permittivity_33": {"r²SCAN+rVV10": 4.54, "r²SCAN": 4.49, "PBEsol": 5.42, "LDA": 5.21}, "optical_permittivity_11": {"r²SCAN+rVV10": 4.36, "r²SCAN": 4.31, "PBEsol": 5.27, "LDA": 5.04}, "e33_C_per_m2": {"r²SCAN+rVV10": 1.1, "r²SCAN": 1.04, "PBEsol": 1.03, "LDA": 1.11}, "e31_C_per_m2": {"r²SCAN+rVV10": -0.81, "r²SCAN": -0.79, "PBEsol": -0.81, "LDA": -0.84}, "e15_C_per_m2": {"r²SCAN+rVV10": -0.62, "r²SCAN": -0.59, "PBEsol": -0.58, "LDA": -0.62}, "d33f_pm_per_V": {"r²SCAN+rVV10": 4.12, "r²SCAN": 3.96, "PBEsol": 4.02, "LDA": 3.91}, "e31f_C_per_m2": {"r²SCAN+rVV10": -1.34, "r²SCAN": -1.28, "PBEsol": -1.29, "LDA": -1.37}, "thickness_coupling_kt2_percent": {"r²SCAN+rVV10": 5.3, "r²SCAN": 4.8, "PBEsol": 4.3, "LDA": 4.8}, "C33_GPa": {"r²SCAN+rVV10": 267, "r²SCAN": 263, "PBEsol": 257, "LDA": 283}, "C11_GPa": {"r²SCAN+rVV10": 214, "r²SCAN": 214, "PBEsol": 205, "LDA": 223}, "C12_GPa": {"r²SCAN+rVV10": 141, "r²SCAN": 137, "PBEsol": 132, "LDA": 146}, "C13_GPa": {"r²SCAN+rVV10": 129, "r²SCAN": 123, "PBEsol": 120, "LDA": 135}, "C44_GPa": {"r²SCAN+rVV10": 32, "r²SCAN": 33, "PBEsol": 32, "LDA": 34}, "sound_speed_along_c_km_per_s": {"r²SCAN+rVV10": 6.92, "r²SCAN": 6.88, "PBEsol": 6.77, "LDA": 6.99}, "gap_eV": {"r²SCAN+rVV10": 1.19, "r²SCAN": 1.23, "PBEsol": 0.69, "LDA": 0.78, "HSE06": 2.54}, "lattice_constants_A": {"r²SCAN+rVV10": [3.161, 5.304], "r²SCAN": [3.171, 5.316], "PBEsol": [3.165, 5.317], "LDA": [3.124, 5.258]}, "what_explains_them_in_r²SCAN+rVV10": {"c_over_a": 1.678, "mean_u": 0.3689, "least_and_most_buckling_of_a_column_A": [0.7, 0.7], "volume_per_cation_site_A3": 22.95, "density_g_per_cm3": 5.889, "by_element": {"Zn": {"coordination": 4.0, "bond_A": 1.954, "bader_charge_e": 1.29, "born_charge_11_33_e": [2.06, 2.16], "shift_against_O_pm_per_MV_per_cm": 0.27, "shift_against_O_pm_per_percent_of_strain": 1.21}, "O": {"coordination": 4.0, "bond_A": 1.954, "bader_charge_e": -1.29, "born_charge_11_33_e": [-2.06, -2.16]}}, "mean_stress_in_the_plane_GPa": -4.5, "effective_polar_frequency_11_33_per_cm": [414, 414], "ions'_part_of_the_permittivity_33": {"linear": 4.57, "between fields of ±1 MV/cm": 4.57}, "with_the_ions_clamped": {"e33_C_per_m2": -0.73, "C33_GPa": 349}, "ions'_part_of_e33_C_per_m2": {"linear": 1.83, "between strains of ±0.5%": 1.83}}}}, "changes": {"from": "ZnO, as a (0001) film at 0% biaxial strain", "the wurtzite phase's static permittivity along c": {"r²SCAN+rVV10": -0.41, "r²SCAN": -0.42, "PBEsol": -0.42, "LDA": -0.38, "methods_agree_on_the_sign": "yes"}, "the wurtzite phase's e33, in C/m²": {"r²SCAN+rVV10": -0.23, "r²SCAN": -0.22, "PBEsol": -0.21, "LDA": -0.21, "methods_agree_on_the_sign": "yes"}, "the wurtzite phase's d33 with its plane clamped, in pm/V": {"r²SCAN+rVV10": -1.83, "r²SCAN": -1.74, "PBEsol": -1.72, "LDA": -1.61, "methods_agree_on_the_sign": "yes"}, "the wurtzite phase's thickness coupling kt², in %": {"r²SCAN+rVV10": -3.3, "r²SCAN": -3.0, "PBEsol": -2.6, "LDA": -2.7, "methods_agree_on_the_sign": "yes"}, "the wurtzite phase's C33, in GPa": {"r²SCAN+rVV10": 44, "r²SCAN": 42, "PBEsol": 40, "LDA": 44, "methods_agree_on_the_sign": "yes"}}, "r²SCAN+rVV10_structure_of_the_wurtzite_phase": {"cell_A": [[9.483, 0.0, 0.0], [0.0, 10.95, 0.0], [0.0, 0.0, 10.608]], "fractional_positions": {"Zn": "0.0000 0.0000 0.0000; 0.1667 0.2500 0.0000; 0.0000 0.1667 0.2500; 0.1667 0.4167 0.2500; 0.0000 0.0000 0.5000; 0.1667 0.2500 0.5000; 0.0000 0.1667 0.7500; 0.1667 0.4167 0.7500; 0.0000 0.5000 0.0000; 0.1667 0.7500 0.0000; 0.0000 0.6667 0.2500; 0.1667 0.9167 0.2500; 0.0000 0.5000 0.5000; 0.1667 0.7500 0.5000; 0.0000 0.6667 0.7500; 0.1667 0.9167 0.7500; 0.3333 0.0000 0.0000; 0.5000 0.2500 0.0000; 0.3333 0.1667 0.2500; 0.5000 0.4167 0.2500; 0.3333 0.0000 0.5000; 0.5000 0.2500 0.5000; 0.3333 0.1667 0.7500; 0.5000 0.4167 0.7500; 0.3333 0.5000 0.0000; 0.5000 0.7500 0.0000; 0.3333 0.6667 0.2500; 0.5000 0.9167 0.2500; 0.3333 0.5000 0.5000; 0.5000 0.7500 0.5000; 0.3333 0.6667 0.7500; 0.5000 0.9167 0.7500; 0.6667 0.0000 0.0000; 0.8333 0.2500 0.0000; 0.6667 0.1667 0.2500; 0.8333 0.4167 0.2500; 0.6667 0.0000 0.5000; 0.8333 0.2500 0.5000; 0.6667 0.1667 0.7500; 0.8333 0.4167 0.7500; 0.6667 0.5000 0.0000; 0.8333 0.7500 0.0000; 0.6667 0.6667 0.2500; 0.8333 0.9167 0.2500; 0.6667 0.5000 0.5000; 0.8333 0.7500 0.5000; 0.6667 0.6667 0.7500; 0.8333 0.9167 0.7500", "O": "0.0000 0.0000 0.1844; 0.1667 0.2500 0.1844; 0.0000 0.1667 0.4344; 0.1667 0.4167 0.4344; 0.0000 0.0000 0.6844; 0.1667 0.2500 0.6844; 0.0000 0.1667 0.9344; 0.1667 0.4167 0.9344; 0.0000 0.5000 0.1844; 0.1667 0.7500 0.1844; 0.0000 0.6667 0.4344; 0.1667 0.9167 0.4344; 0.0000 0.5000 0.6844; 0.1667 0.7500 0.6844; 0.0000 0.6667 0.9344; 0.1667 0.9167 0.9344; 0.3333 0.0000 0.1844; 0.5000 0.2500 0.1844; 0.3333 0.1667 0.4344; 0.5000 0.4167 0.4344; 0.3333 0.0000 0.6844; 0.5000 0.2500 0.6844; 0.3333 0.1667 0.9344; 0.5000 0.4167 0.9344; 0.3333 0.5000 0.1844; 0.5000 0.7500 0.1844; 0.3333 0.6667 0.4344; 0.5000 0.9167 0.4344; 0.3333 0.5000 0.6844; 0.5000 0.7500 0.6844; 0.3333 0.6667 0.9344; 0.5000 0.9167 0.9344; 0.6667 0.0000 0.1844; 0.8333 0.2500 0.1844; 0.6667 0.1667 0.4344; 0.8333 0.4167 0.4344; 0.6667 0.0000 0.6844; 0.8333 0.2500 0.6844; 0.6667 0.1667 0.9344; 0.8333 0.4167 0.9344; 0.6667 0.5000 0.1844; 0.8333 0.7500 0.1844; 0.6667 0.6667 0.4344; 0.8333 0.9167 0.4344; 0.6667 0.5000 0.6844; 0.8333 0.7500 0.6844; 0.6667 0.6667 0.9344; 0.8333 0.9167 0.9344"}}, "run_times": ["one phase's search with PET-MAD, and its r²SCAN+rVV10 relaxations in our DFT code (96 atoms): 60 s on 4 vCPUs (AMD EPYC).", "one phase's r²SCAN+rVV10 relaxations in our DFT code as a clamped film, with starts and steps from PET-MAD (96 atoms): 58 s on 4 vCPUs (AMD EPYC).", "r²SCAN+rVV10 relaxations and responses to fields and strains, for 1 phase, in our DFT code (96 atoms): 101 s on one H200.", "the phases relaxed again in r²SCAN, in our DFT code, with steps from PET-MAD (96 atoms): 92 s on 4 vCPUs (AMD EPYC).", "r²SCAN relaxations and responses to fields and strains, for 1 phase, in our DFT code (96 atoms): 64 s on one H100.", "the phases relaxed again in PBEsol, in our DFT code, with steps from PET-MAD (96 atoms): 61 s on 4 vCPUs (AMD EPYC).", "PBEsol relaxations and responses to fields and strains, for 1 phase, in our DFT code (96 atoms): 52 s on one H200.", "the phases relaxed again in LDA, in our DFT code, with steps from PET-MAD (96 atoms): 66 s on 4 vCPUs (AMD EPYC).", "LDA relaxations and responses to fields and strains, for 1 phase, in our DFT code (96 atoms): 48 s on one H200.", "HSE06 single points in our DFT code, with a search for lower electronic states (96 atoms): 12 s on one H200."]}